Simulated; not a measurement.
{"material": "amorphous SiO₂/largely crystalline HfO₂ with an oxide layer of 75% Ge and 25% Al", "family": "dipole layers between amorphous silica and largely crystalline hafnia", "design": {"dopant": "Ge", "codopant": "Al", "share": 25}, "added_cations_1e14_per_cm2": {"Al": 1.81, "Ge": 5.44}, "method": "Learned potentials made this structure. NEP89 quenched the two films, and PET-MAD relaxed them, and then, with every mass set to 25 u, melted the middle of the stack at 5000 K, held it at 3200 K for 4.5 ps, cooled it to 1400 K in 9 ps and then to 100 K, and relaxed it. r²SCAN at 500 eV (PAW, Γ point, dipole correction) then relaxed it for up to 12 steps, towards 0.12 eV/Å. Atoms tagged 0 stayed where the potentials put them, and those tagged 2 moved as one body. The undoped stacks' and crystalline oxides' values were calculated beforehand in the DFT code, with the same PAW files. A threshold shift is the vacuum step of a blank, which is the same stack with a layer of HfO₂, less this stack's.", "check_against_measurements": "This method missed its check: for six elements, differences between mean shifts were 0.32 V off, where 0.25 was allowed and predicting no change gives 0.44. That supports a large change's direction, and not its size. The other quantities are unchecked. Measured with Al alone, in other stacks: +40 mV for each 10¹⁴/cm² (Suarez-Segovia et al., IEEE Electron Device Letters), and +0.12 V for 0.56 nm of its oxide (Zheng et al., IEEE Transactions on Electron Devices, 2022). No measured shift was compared for Ge.", "limits": "There is no silicon channel, gate metal or fixed charge, and the layer was put at the interface by hand. The potentials have no explicit long-range electrostatics. PET-MAD's energies favour large dipoles more than r²SCAN's do, so it probably exaggerates differences between layers. The slab's free faces can set its gap. The melt's height is fixed by an assumed volume for each oxide, which the added thickness mostly repeats.", "note": "This is one small glass. Its step scatters from glass to glass by 0.6 to 1.2 V, depending on the layer, so only the mean of many is a prediction. A state's shares are as the DFT code divides it among the atoms, and another division would give other shares.", "zero_of_the_shifts": "The blank only adds HfO₂ to HfO₂, which should shift nothing, yet its vacuum step lies 0.26 ± 0.05 V from that of the stack with no layer, for an unknown cause. So the zero of these shifts is unsure by about that much, and those from the blank were mostly more negative than the measured ones.", "threshold_shift_of_all_cells_V": {"mean": 0.017, "standard_error": 0.077, "cells": 126, "mean_from_the_stack_with_no_layer": 0.277}, "r2SCAN": {"vacuum_step_hafnia_less_silica_eV": -1.625, "slab_gap_eV": 4.238, "highest_filled_state_shares": {"O": 0.95, "Si": 0.0, "Hf": 0.05, "Ge": 0.0, "Al": 0.0}, "lowest_empty_state_shares": {"O": 0.55, "Si": 0.0, "Hf": 0.21, "Ge": 0.24, "Al": 0.0}, "threshold_shift_V": 0.877, "largest_force_left_eV_per_angstrom": 0.06, "dopants": {"Al": {"effective_coordination_number": 3.72, "oxygen_bond_angstrom": 1.752, "share_of_its_oxygens_on_Si": 0.5, "share_of_its_oxygens_on_Hf": 0.17}, "Ge": {"effective_coordination_number": 3.97, "oxygen_bond_angstrom": 1.751, "share_of_its_oxygens_on_Si": 0.14, "share_of_its_oxygens_on_Hf": 0.62}}, "Si_O_Si_bridges": 44, "oxygens_on_one_Si": 8, "O_O_bonds": 0}, "structure_from_the_learned_potentials": {"cell_angstrom": [10.5, 10.5, 29.0], "elements": "O Si Si O Si Si O O O O O O O O Si Si O Si O O Si O Si O O O O O O O O O Si Si Si Si O Si O O O O O O O O O Si Si Si O O Si O Si Si Si O O Si O Si O O O O O O O O Si O O O O Hf O Hf Hf O O Hf O O Hf O O O O O O O O O Hf O O O O Hf Hf O Hf Hf Hf O O Hf O Hf O O Hf Hf Hf O Hf O Hf Hf O Hf O O O O O O O O O O O O Hf O O Hf O O Hf Hf O O O Ge O O O Ge O O Ge O O O O Al O Ge Al O O O O Ge Ge", "tags": "00111101010010011110101010000111100000111001111110000100010111100000100121211221211121122222111212121221122221222221121211111112212111122221121211111111111111111111111", "positions_angstrom": [[3.792, 8.636, 7.702], [7.759, 6.128, 5.97], [9.965, 1.229, 9.528], [5.72, 8.762, 12.706], [0.161, 8.671, 9.034], [2.143, 9.374, 11.14], [2.529, 9.743, 5.773], [4.147, 5.046, 9.906], [0.84, 8.974, 7.577], [9.672, 7.374, 9.023], [9.82, 1.981, 8.105], [0.315, 0.647, 6.085], [1.25, 8.409, 10.206], [5.934, 2.507, 5.679], [5.158, 8.145, 8.444], [7.484, 1.399, 11.309], [9.492, 5.968, 15.078], [3.162, 1.168, 9.161], [6.581, 3.291, 9.356], [5.305, 6.587, 8.061], [1.791, 2.558, 11.359], [7.894, 6.068, 7.58], [5.386, 3.842, 13.85], [7.062, 10.428, 5.633], [7.52, 3.02, 11.719], [6.581, 5.103, 5.521], [7.075, 1.338, 7.831], [5.059, 8.904, 5.396], [7.426, 7.683, 5.56], [5.24, 8.317, 10.05], [3.296, 8.516, 11.84], [6.109, 1.059, 10.479], [7.488, 4.077, 10.432], [0.003, 4.905, 6.108], [1.467, 10.311, 6.858], [2.9, 5.617, 5.902], [6.392, 8.9, 7.701], [5.436, 4.038, 5.987], [4.789, 3.968, 12.346], [4.681, 6.508, 12.038], [8.543, 1.516, 10.135], [0.161, 3.307, 5.955], [8.515, 2.015, 5.782], [8.055, 1.896, 14.116], [1.353, 9.981, 12.421], [0.523, 1.848, 10.6], [2.893, 2.478, 10.123], [2.08, 0.402, 13.596], [6.08, 1.78, 9.014], [7.073, 1.446, 6.213], [10.377, 5.223, 7.707], [4.625, 1.343, 8.411], [3.629, 8.592, 6.067], [8.786, 4.822, 9.77], [6.535, 8.962, 6.062], [9.963, 1.967, 6.485], [4.356, 5.309, 8.326], [1.525, 4.096, 11.874], [9.2, 5.596, 5.387], [5.02, 5.156, 11.268], [2.947, 10.434, 10.196], [4.781, 8.037, 11.577], [10.022, 10.114, 9.407], [1.372, 5.433, 5.434], [4.016, 4.548, 5.315], [2.956, 5.472, 7.528], [5.168, 4.098, 7.602], [2.117, 0.875, 7.932], [8.763, 3.632, 16.002], [3.246, 7.139, 5.495], [9.157, 5.873, 8.56], [7.79, 0.19, 12.264], [4.286, 7.507, 23.685], [7.665, 3.963, 20.0], [0.789, 10.322, 23.64], [6.409, 0.043, 19.45], [4.346, 9.234, 19.805], [0.788, 3.702, 22.15], [4.289, 8.953, 22.163], [1.539, 4.699, 17.57], [6.04, 5.117, 21.668], [5.559, 6.267, 16.2], [4.79, 7.764, 15.257], [4.112, 3.914, 19.734], [4.287, 3.701, 22.152], [9.476, 3.746, 18.22], [3.244, 1.274, 19.474], [6.04, 10.366, 21.678], [0.787, 5.067, 23.625], [7.786, 10.321, 23.639], [7.79, 5.068, 23.625], [2.538, 5.115, 21.669], [0.801, 4.553, 20.065], [9.726, 6.373, 17.984], [2.293, 10.094, 19.225], [7.785, 2.263, 23.681], [7.729, 6.53, 19.562], [7.785, 7.508, 23.683], [6.869, 1.646, 16.61], [6.037, 6.363, 23.255], [7.856, 7.943, 17.98], [4.286, 2.261, 23.683], [0.788, 8.955, 22.165], [2.51, 5.34, 19.382], [7.629, 2.884, 17.951], [2.539, 2.587, 21.868], [9.538, 7.84, 21.873], [7.788, 8.954, 22.164], [9.537, 10.367, 21.683], [6.101, 5.373, 19.525], [6.037, 7.84, 21.872], [2.537, 10.368, 21.68], [9.537, 6.362, 23.255], [9.536, 1.12, 23.264], [2.537, 6.363, 23.255], [4.362, 6.33, 20.168], [9.628, 10.32, 19.436], [0.788, 2.263, 23.679], [9.378, 5.176, 19.59], [6.037, 1.116, 23.262], [6.547, 9.517, 17.867], [0.73, 9.888, 16.485], [2.437, 9.502, 17.341], [3.873, 5.586, 17.314], [3.64, 2.662, 17.058], [6.397, 4.5, 17.718], [8.154, 1.199, 19.17], [9.537, 2.588, 21.869], [4.292, 10.319, 23.637], [2.448, 7.328, 18.899], [4.289, 5.067, 23.625], [1.308, 4.498, 14.908], [9.44, 9.258, 17.692], [0.721, 9.192, 20.106], [10.205, 4.974, 16.63], [9.538, 5.115, 21.667], [6.036, 2.588, 21.868], [7.786, 3.702, 22.15], [2.538, 7.841, 21.873], [5.305, 2.279, 14.278], [2.954, 4.27, 16.186], [2.538, 1.118, 23.262], [7.898, 9.192, 20.026], [0.788, 7.508, 23.684], [3.503, 10.272, 14.044], [8.39, 3.612, 14.288], [8.596, 8.219, 13.499], [0.494, 6.542, 12.974], [5.635, 7.152, 18.165], [0.659, 4.813, 13.246], [4.518, 4.766, 14.899], [2.247, 1.808, 12.742], [9.948, 7.388, 14.178], [5.82, 1.958, 18.933], [0.657, 0.591, 18.34], [6.863, 4.507, 14.112], [6.401, 10.122, 14.618], [4.817, 9.212, 14.325], [0.353, 8.381, 15.282], [4.176, 2.458, 18.692], [7.37, 9.357, 13.218], [9.638, 3.943, 13.137], [7.373, 7.017, 16.347], [6.592, 5.323, 10.933], [1.172, 0.581, 14.936], [4.169, 7.651, 19.022], [6.638, 1.339, 14.963]]}, "structure_after_r2SCAN": {"cell_angstrom": [10.5, 10.5, 29.0], "elements": "O Si Si O Si Si O O O O O O O O Si Si O Si O O Si O Si O O O O O O O O O Si Si Si Si O Si O O O O O O O O O Si Si Si O O Si O Si Si Si O O Si O Si O O O O O O O O Si O O O O Hf O Hf Hf O O Hf O O Hf O O O O O O O O O Hf O O O O Hf Hf O Hf Hf Hf O O Hf O Hf O O Hf Hf Hf O Hf O Hf Hf O Hf O O O O O O O O O O O O Hf O O Hf O O Hf Hf O O O Ge O O O Ge O O Ge O O O O Al O Ge Al O O O O Ge Ge", "tags": "00111101010010011110101010000111100000111001111110000100010111100000100121211221211121122222111212121221122221222221121211111112212111122221121211111111111111111111111", "positions_angstrom": [[3.792, 8.636, 7.702], [7.759, 6.128, 5.97], [9.944, 1.222, 9.519], [5.654, 8.86, 12.663], [0.153, 8.67, 9.025], [2.133, 9.401, 11.105], [2.529, 9.743, 5.773], [4.116, 5.082, 9.898], [0.84, 8.974, 7.577], [9.66, 7.379, 9.02], [9.82, 1.981, 8.105], [0.315, 0.647, 6.085], [1.265, 8.418, 10.173], [5.934, 2.507, 5.679], [5.158, 8.145, 8.444], [7.462, 1.429, 11.29], [9.407, 6.048, 14.894], [3.163, 1.18, 9.144], [6.581, 3.302, 9.337], [5.305, 6.587, 8.061], [1.756, 2.645, 11.257], [7.894, 6.068, 7.58], [5.37, 3.91, 13.761], [7.062, 10.428, 5.633], [7.507, 3.047, 11.694], [6.581, 5.103, 5.521], [7.075, 1.338, 7.831], [5.059, 8.904, 5.396], [7.426, 7.683, 5.56], [5.212, 8.34, 10.042], [3.25, 8.522, 11.842], [6.086, 1.084, 10.472], [7.476, 4.1, 10.409], [0.003, 4.905, 6.108], [1.467, 10.311, 6.858], [2.9, 5.617, 5.902], [6.392, 8.9, 7.701], [5.436, 4.038, 5.987], [4.745, 4.0, 12.269], [4.705, 6.549, 12.03], [8.525, 1.507, 10.123], [0.161, 3.307, 5.955], [8.515, 2.015, 5.782], [8.078, 1.932, 14.09], [1.31, 10.062, 12.332], [0.505, 1.871, 10.554], [2.871, 2.518, 10.048], [2.002, 0.529, 13.481], [6.074, 1.79, 9.003], [7.073, 1.446, 6.213], [10.377, 5.223, 7.707], [4.625, 1.343, 8.411], [3.629, 8.592, 6.067], [8.79, 4.827, 9.769], [6.535, 8.962, 6.062], [9.963, 1.967, 6.485], [4.356, 5.309, 8.326], [1.486, 4.199, 11.712], [9.2, 5.596, 5.387], [5.013, 5.205, 11.233], [2.972, 10.453, 10.189], [4.743, 8.075, 11.563], [10.008, 10.109, 9.405], [1.372, 5.433, 5.434], [4.016, 4.548, 5.315], [2.956, 5.472, 7.528], [5.168, 4.098, 7.602], [2.117, 0.875, 7.932], [8.707, 3.758, 15.877], [3.246, 7.139, 5.495], [9.157, 5.873, 8.56], [7.757, 0.244, 12.265], [4.148, 7.866, 23.469], [7.524, 4.294, 19.797], [0.65, 10.68, 23.424], [6.278, 0.342, 19.227], [4.214, 9.543, 19.567], [0.65, 4.061, 21.934], [4.15, 9.312, 21.947], [1.473, 4.873, 17.397], [5.902, 5.476, 21.453], [5.472, 6.448, 16.036], [4.623, 7.905, 15.11], [3.997, 4.23, 19.529], [4.149, 4.06, 21.937], [9.379, 4.004, 18.091], [3.084, 1.607, 19.279], [5.901, 10.726, 21.463], [0.649, 5.426, 23.41], [7.647, 10.68, 23.424], [7.652, 5.427, 23.41], [2.4, 5.474, 21.454], [0.672, 4.874, 19.868], [9.675, 6.602, 17.76], [2.164, 10.416, 19.017], [7.647, 2.622, 23.465], [7.602, 6.847, 19.317], [7.647, 7.867, 23.468], [6.752, 1.847, 16.516], [5.898, 6.722, 23.04], [7.699, 8.247, 17.748], [4.147, 2.62, 23.468], [0.65, 9.314, 21.95], [2.389, 5.634, 19.173], [7.528, 3.168, 17.768], [2.4, 2.946, 21.652], [9.4, 8.199, 21.658], [7.649, 9.313, 21.948], [9.398, 10.726, 21.468], [5.97, 5.692, 19.32], [5.898, 8.199, 21.657], [2.398, 10.727, 21.465], [9.398, 6.721, 23.04], [9.398, 1.479, 23.049], [2.399, 6.722, 23.04], [4.236, 6.66, 19.961], [9.496, 10.613, 19.206], [0.649, 2.622, 23.464], [9.255, 5.493, 19.383], [5.898, 1.475, 23.046], [6.408, 9.808, 17.646], [0.62, 10.031, 16.306], [2.35, 9.756, 17.162], [3.768, 5.816, 17.14], [3.584, 2.881, 16.855], [6.296, 4.794, 17.51], [8.036, 1.496, 18.973], [9.398, 2.947, 21.654], [4.153, 10.678, 23.421], [2.305, 7.609, 18.674], [4.15, 5.426, 23.41], [1.266, 4.636, 14.729], [9.304, 9.522, 17.467], [0.588, 9.513, 19.897], [10.14, 5.134, 16.483], [9.4, 5.474, 21.452], [5.897, 2.947, 21.653], [7.648, 4.061, 21.935], [2.4, 8.2, 21.657], [5.291, 2.347, 14.163], [2.882, 4.481, 16.007], [2.399, 1.477, 23.047], [7.766, 9.508, 19.802], [0.649, 7.866, 23.468], [3.424, 10.438, 13.961], [8.374, 3.665, 14.153], [8.534, 8.28, 13.372], [0.433, 6.638, 12.811], [5.499, 7.439, 17.946], [0.61, 4.911, 13.076], [4.513, 4.878, 14.773], [2.194, 1.933, 12.655], [9.901, 7.472, 14.03], [5.704, 2.273, 18.791], [0.527, 0.85, 18.094], [6.854, 4.558, 13.963], [6.336, 10.211, 14.568], [4.72, 9.367, 14.228], [0.309, 8.474, 15.131], [4.068, 2.757, 18.51], [7.294, 9.41, 13.181], [9.631, 3.973, 13.006], [7.264, 7.269, 16.137], [6.58, 5.355, 10.88], [1.037, 0.721, 14.774], [4.024, 7.956, 18.787], [6.61, 1.429, 14.884]]}, "run_times": ["melt and quench of 2 cells with the learned potential PET-MAD, 64 runs (167 atoms): 1,915 to 5,042 s each on 4 vCPUs (AMD EPYC, Intel Xeon).", "r²SCAN relaxation, 128 runs (167 atoms): 102 to 1,306 s each on 16 vCPUs (AMD EPYC, Intel Xeon).", "HSE06 single point, 4 runs (167 atoms): 376 to 426 s each on 16 vCPUs (AMD EPYC)."]}